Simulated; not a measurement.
{"formula": "NiRh2Ir3", "space_group": "C2/c", "property": "Bader charges", "method": {"name": "r²SCAN, with Bader's analysis of the density", "program": "our DFT code", "known_error": "In our tests on over 100 crystals, our DFT code's and VASP's mean charges of an element differed by 0.01 e in the median, and by about 0.3 e at most, in perchlorates, where our DFT code's match a calculation with all the electrons."}, "notes": ["A Bader charge is not an oxidation state: in a salt it's usually smaller, and in an alloy it also counts how the atoms share the space.", "Our own script averages the atoms' charges, and gives any maximum of the density on a bond between two like atoms of a non-metal or metalloid to those atoms.", "Electrons between the atoms, as in an electride, count as an atom's unless the density has a maximum there.", "The values leave out spin–orbit coupling.", "The remaining notes are on the crystal's structure and ground state.", "r²SCAN can give a metal moments that are too large, or that the real one lacks, and can choose the wrong order."], "caution": "The crystal's structure or ground state is in some doubt; see the notes after the results.", "structure": {"cell": {"a": 13.111, "b": 5.349, "c": 4.641, "beta": 90.07}, "sites": [["Ni", "4e", 0, 0.1206, 0.25], ["Rh", "8f", 0.1648, 0.1243, 0.9174], ["Ir", "4e", 0, 0.6201, 0.25], ["Ir", "8f", 0.1652, 0.374, 0.4189]], "relaxed_in": "r²SCAN", "starting_structure": "a calculated one from the Alexandria database"}, "values": {"mean_charges_e": {"Ni": 0.3, "Rh": 0.04, "Ir": -0.13}, "mean_basin_volumes_Å3": {"Ni": 10.2, "Rh": 13.3, "Ir": 14.8}}, "ground_state": {"method": "r²SCAN", "program": "our DFT code", "energy_above_hull_meV_per_atom": 38, "magnetic_order": "ferromagnetic", "kind_of_order_is_decided_in_this_method": false}, "notes_on_the_results": {"notes": ["The remaining notes are on the crystal's structure and ground state.", "The magnetic order is undecided, since the lowest states are too close to rank with confidence."]}, "run_times": {"this_property": ["Our DFT code, r²SCAN single point with Bader charges (12 atoms, 720 k-points, spin-polarised): 95 s on 16 vCPUs (AMD EPYC)."]}}